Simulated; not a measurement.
{"formula": "NiPt", "space_group": "P1", "property": "magnetic ground state among collinear orders", "method": {"name": "r²SCAN", "program": "dft", "known_error": "On metals of V to Ni other than oxides and halides in our tests, it told rightly whether a magnet has a net moment or is an antiferromagnet in 82 of 96, made strong magnets' net moments 14% too large on average, and gave moments to 13 of 22 that have no magnetic order. Its competing phases and elements may have used any of our builds. Put on one zero, their energies agreed within 0.13 meV per atom in nine of ten, but about one magnetic run in fifty ended in another state."}, "notes": ["The moments are spins alone, and a site's is that within a sphere whose radius is about 0.4 of its atom's shortest bond.", "A label such as Ni1 counts that element's sites, in the structure's order.", "The values with spin–orbit coupling rest on a further run, with no atom moved and the spins started along c. All the others leave it out.", "Moments that are too large can reverse the polarisation's sign, as they do in iron.", "In our tests r²SCAN made most magnetic metals' net moments too large, a few by over half. A weak moment can be several times too large, and even a large one may not be real."], "caution": "Some of these results are doubtful; see the notes after them.", "values": {"magnetic_order": "ferromagnetic", "kind_of_order_is_decided_in_this_method": true, "net_moment_μB_per_formula_unit": 1.23, "magnetisation_T": 0.54, "site_moments_μB": {"Ni1": 1.01, "Ni2": 0.9, "Ni3": 1.0, "Ni4": 0.97, "Ni5": 0.97, "Ni6": 1.02, "Pt1": 0.33, "Pt2": 0.34, "Pt3": 0.34, "Pt4": 0.33, "Pt5": 0.31, "Pt6": 0.35}, "spin_polarisation_at_fermi_level_percent": -62, "with_spin_orbit": {"sizes_of_spin_moments_μB": {"Ni": {"from": 0.87, "to": 0.99}, "Pt": 0.31}, "net_spin_moment_μB_per_formula_unit": 1.18}, "without_it_on_the_same_k_points": {"sizes_of_spin_moments_μB": {"Ni": {"from": 0.9, "to": 1.01}, "Pt": 0.32}, "net_spin_moment_μB_per_formula_unit": 1.21}, "list_of_orders": [{"order": "parallel spins", "energy_meV_per_magnetic_atom": 0}, {"order": "spins opposed in none of the Ni1–Ni4 pairs at 2.55 Å, none of the Ni3–Ni5 pairs at 2.59 Å, none of the Ni2–Ni3 pairs at 2.63 Å, all of the Ni1–Ni2 pairs at 2.65 Å, none of the Ni3–Ni6 pairs at 2.68 Å and none of the Ni1–Ni5 pairs at 2.71 Å", "energy_meV_per_magnetic_atom": 38}, {"order": "spins opposed in none of the Ni1–Ni4 pairs at 2.55 Å, none of the Ni3–Ni5 pairs at 2.59 Å, all of the Ni2–Ni3 pairs at 2.63 Å, none of the Ni1–Ni2 pairs at 2.65 Å, none of the Ni3–Ni6 pairs at 2.68 Å and none of the Ni1–Ni5 pairs at 2.71 Å", "energy_meV_per_magnetic_atom": 40}, {"order": "spins opposed in all of the Ni1–Ni4 pairs at 2.55 Å, none of the Ni3–Ni5 pairs at 2.59 Å, none of the Ni2–Ni3 pairs at 2.63 Å, all of the Ni1–Ni2 pairs at 2.65 Å, all of the Ni3–Ni6 pairs at 2.68 Å and none of the Ni1–Ni5 pairs at 2.71 Å", "energy_meV_per_magnetic_atom": 79}]}, "measured": ["Measured on NiPt (disordered, Fm-3m): saturation moment per atom 0.25 μB (disordered, vibrating sample magnetometer).", "Measured on Ni0.5Pt0.5 (alloy, Fm-3m): saturation moment per atom 0.22 μB (average moment per atom)."], "structure": {"cell": {"a": 4.612, "b": 5.961, "c": 6.472, "alpha": 111.17, "beta": 90.3, "gamma": 104.93}, "sites": [["Ni", "1a", 0, 0, 0], ["Ni", "1a", 0.0738, 0.7521, 0.581], ["Ni", "1a", 0.158, 0.5134, 0.1659], ["Ni", "1a", 0.321, 1.0031, 0.324], ["Ni", "1a", 0.4014, 0.7596, 0.9226], ["Ni", "1a", 0.5635, 0.2488, 0.0812], ["Pt", "1a", 0.2383, 0.2481, 0.7607], ["Pt", "1a", 0.4787, 0.5015, 0.4901], ["Pt", "1a", 0.6511, 0.9969, 0.6774], ["Pt", "1a", 0.742, 0.7582, 0.2444], ["Pt", "1a", 0.8336, 0.5117, 0.8364], ["Pt", "1a", 0.899, 0.2532, 0.3952]], "relaxed_in": "r²SCAN", "starting_structure": "a calculated one from the Alexandria database"}, "ground_state": {"method": "r²SCAN", "program": "dft", "energy_above_hull_meV_per_atom": 54}, "notes_on_the_results": {"notes": ["By their coarse meshes of k-points, the list's energies can be several meV off.", "The polarisation is averaged over about 0.1 eV, and is negative since it favours the minority spin.", "The crystal lies 54 meV per atom above another structure of this formula, one from the Materials Project in space group P4/mmm.", "This is the lowest state found from 45 collinear starts. The list's distances and energies, per Ni, are from rougher runs with fewer k-points, on the structure relaxed from parallel spins. With the two compared states relaxed and with the full k-points, the best other state lies 35 meV per Ni higher. The list leaves out further states, from +46 up."]}}